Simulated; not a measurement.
{"formula": "Ba2UAs3", "space_group": "C2/m", "property": "relaxed structure and formation energy", "method": {"name": "r²SCAN+rVV10", "program": "dft", "known_error": "On compounds of Pa to Cm in our tests, with or without rVV10, it missed over 50 measured formation enthalpies by 0.07 to 0.08 eV per atom and 147 volumes by 2.2% on average. Its competing phases and elements may have used any of our builds. Put on one zero, their energies agreed within 0.13 meV per atom in nine of ten, but about one magnetic run in fifty ended in another state."}, "notes": ["A learned potential took the relaxation's first steps, and DFT finished it. No distortion of lower symmetry was looked for, except any that an order of spins or orbitals brings, so the crystal may be unstable against one.", "The values with spin–orbit coupling rest on a further run, with no atom moved and the spins started along c. All the others leave it out. With Pa to Cm we haven't tested the coupling's effect on the formation energy against measurement, and it can differ much between functionals and between programs.", "The hull is built from a list of measured and predicted phases of these elements, in the same method. Most of those were relaxed by a learned potential and then loosely by DFT, which in a few left the potential's cell as it was.", "In our tests the cohesive energies of Th to Cm missed by up to 1 eV per atom.", "A label such as Ba1 counts that element's sites, in the structure's order.", "The formation energy is relative to bcc Ba, α-U and grey As.", "Our list of phases has no other structure of this formula, so none was compared.", "A partly filled 5f shell has several states in r²SCAN, and a calculation can end in one that is up to 0.1 eV per atom above the lowest, with another gap and another ranking of the magnetic orders.", "The moments on uranium are the spins alone, without the orbital moment, which opposes the spin and is usually as large or larger. The real moments on uranium, and their order, may be quite different, or they may vanish.", "Uranium has no stable isotope, so this crystal is radioactive.", "Its gap is called direct or indirect in the zone of the magnetic cell, which is twice as large as the crystal's primitive cell and folds its bands.", "r²SCAN+rVV10 can choose the wrong magnetic order, or give one to a crystal that really has none."], "caution": "Some of these results are doubtful; see the notes after them.", "structure": {"cell": {"a": 7.684, "b": 13.292, "c": 7.867, "beta": 109.12}, "sites": [["Ba", "2a", 0, 0, 0], ["Ba", "2d", 0, 0.5, 0.5], ["Ba", "4g", 0, 0.3409, 0], ["U", "4h", 0, 0.1677, 0.5], ["As", "4i", 0.1991, 0, 0.7055], ["As", "8j", 0.2441, 0.185, 0.2905]], "relaxed_in": "r²SCAN+rVV10", "before_relaxation": {"source": "a calculated one from the Alexandria database", "space_group": "C2/m", "cell": {"a": 7.739, "b": 13.396, "c": 7.926, "beta": 109.15}, "sites": [["Ba", "2a", 0, 0, 0], ["Ba", "2d", 0, 0.5, 0.5], ["Ba", "4g", 0, 0.3398, 0], ["U", "4h", 0, 0.1676, 0.5], ["As", "4i", 0.1973, 0, 0.704], ["As", "8j", 0.2445, 0.1857, 0.2934]]}}, "values": {"formation_energy_eV_per_atom": -1.255, "energy_above_hull_meV_per_atom": 11, "cohesive_energy_eV_per_atom": 4.53, "band_gap_eV": 0.74, "gap_is_direct": false, "least_direct_gap_eV": 0.78, "density_g_per_cm3": 6.45, "volume_Å3_per_atom": 31.64, "magnetic_order": "antiferromagnetic", "kind_of_order_is_decided_in_this_method": true, "net_moment_μB_per_formula_unit": 0.0, "formation_energy_with_spin_orbit_eV_per_atom": -1.27, "band_gap_with_spin_orbit_eV": 0.71, "dimensions_of_bonding": 3, "is_polar": false, "nearest_neighbours_Å": {"U–As": 2.88, "Ba–As": 3.17}, "neighbours": {"Ba1": "6 As (2 at 3.17 and 4 at 3.46 Å) [BaAs₆ octahedron, angles 79 to 101°]", "Ba2": "6 As (2 at 3.23 and 4 at 3.24 Å) [BaAs₆ octahedron, angles 81 to 99°]", "Ba3": "6 As (2 at 3.20, 2 at 3.42 and 2 at 3.49 Å) [BaAs₆ octahedron, angles 78 to 104°]", "U": "6 As at 2.88 Å [UAs₆ octahedron, angles 79 to 94°]", "As1": "2 U at 2.88 Å and 4 Ba (1 at 3.17, 1 at 3.23 and 2 at 3.42 Å)", "As2": "2 U at 2.88 Å (100° apart) and 4 Ba at 3.20 to 3.49 Å"}, "lowest_mixture_of_other_formulas": [{"formula": "BaUAs2", "space_group": "R-3m", "share_of_atoms": 0.667, "formation_energy_eV_per_atom": -1.247, "structure_is_from": "Alexandria"}, {"formula": "Ba5As4", "space_group": "Cmce", "share_of_atoms": 0.188, "formation_energy_eV_per_atom": -1.375, "structure_is_by_analogy": true}, {"formula": "Ba3As4", "space_group": "Fdd2", "share_of_atoms": 0.146, "formation_energy_eV_per_atom": -1.213, "structure_is_by_analogy": true}], "energy_above_that_mixture_meV_per_atom": 11}, "notes_on_the_results": {"notes": ["Through their 6 As, Ba1 and Ba3 each share edges with 8 Ba and 4 U, and corners with 2 Ba (Ba–As–Ba 165 to 166°) and 4 U. Through its 6 As, Ba2 shares edges with 6 Ba and 6 U, and corners with 6 Ba (Ba–As–Ba 165 to 166°). Through its 6 As, U shares edges with 9 Ba and 3 U, and corners with 6 Ba.", "The relaxed crystal is itself among the listed phases, one from Alexandria.", "At its size, the gap in r²SCAN+rVV10 is typically 20 to 40% too narrow, by our tests, and can be under half the real one."]}, "run_times": {"relaxation_and_ground_state": ["The learned potential PET-OMat, first guess at the structure, which DFT may not use (12 atoms): 7 s on 4 vCPUs (Intel Xeon).", "r²SCAN+rVV10 single point, 6 runs (12 atoms): from 11 s to 49 s (both of those: 3×3×3 k-mesh, spin-polarised) on 4 vCPUs, summing to 3.0 min.", "r²SCAN+rVV10 single point, 13 runs (spin-polarised): from 7 s (12 atoms, 42 k-points, light settings) to 26 s (24 atoms, 54 k-points) on 16 vCPUs, summing to 2.8 min.", "r²SCAN+rVV10 relaxation, 2 runs (12 atoms, spin-polarised, 5 steps): 89 s (60 k-points) and 2.2 min (96 k-points) on 16 vCPUs (AMD EPYC).", "r²SCAN+rVV10 single point with band energies, 4 runs (24 atoms, spin-polarised): from 29 s (24 k-points, bands at 10 k-points) to 2.8 min (54 k-points, bands at 68 k-points) on 16 vCPUs, summing to 5.3 min.", "r²SCAN+rVV10+SOC single point with band energies (24 atoms, 24 k-points, bands at 10 k-points): 76 s on 16 vCPUs (AMD EPYC).", "Together these used 3.7 vCPU-hours."]}}